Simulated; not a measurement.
{"formula": "Hf6NiSn2", "space_group": "P-62m", "property": "Bader charges", "method": {"name": "r²SCAN, with Bader's analysis of the density", "program": "our DFT code", "known_error": "In our tests on over 100 crystals, our DFT code's and VASP's mean charges of an element differed by 0.01 e in the median, and by about 0.3 e at most, in perchlorates, where our DFT code's match a calculation with all the electrons."}, "notes": ["Sites are numbered by element in the order of the structure's list, and are given only where an element's atoms differ by 0.05 e or more.", "A Bader charge is not an oxidation state: in a salt it's usually smaller, and in an alloy it also counts how the atoms share the space.", "Our own script averages the atoms' charges, and gives any maximum of the density on a bond between two like atoms of a non-metal or metalloid to those atoms.", "Electrons between the atoms, as in an electride, count as an atom's unless the density has a maximum there.", "The values leave out spin–orbit coupling."], "values": {"mean_charges_e": {"Hf": 0.93, "Ni": -2.17, "Sn": -1.69}, "charges_of_unlike_sites_e": {"Hf1": 0.88, "Hf2": 0.97}, "mean_basin_volumes_Å3": {"Hf": 18.1, "Ni": 20.5, "Sn": 28.4}}, "structure": {"cell": {"a": 7.852, "c": 3.476}, "sites": [["Hf", "3f", 0.394, 0, 0], ["Hf", "3g", 0.7574, 0, 0.5], ["Ni", "1a", 0, 0, 0], ["Sn", "2d", "1/3", "2/3", 0.5]], "relaxed_in": "r²SCAN", "starting_structure": "a calculated one from the Alexandria database"}, "ground_state": {"method": "r²SCAN", "program": "our DFT code", "energy_above_hull_meV_per_atom": 0, "magnetic_order": "none"}, "run_times": {"this_property": ["Our DFT code, r²SCAN single point with Bader charges (9 atoms, 686 k-points): 65 s on 4 vCPUs (AMD EPYC)."]}}